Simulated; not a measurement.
{"formula": "Sr3Rh2O9", "space_group": "R-3c", "property": "magnetocrystalline anisotropy and orbital moments", "method": {"name": "r²SCAN with spin–orbit coupling, in the projected form, by second variation, without the spins' canting", "program": "dft", "known_error": "Our tests hardly cover such a crystal, and so don't give its error. r²SCAN has no unique form for spins that can tilt. On 60 random magnets with small cells, in the DFT code but with older PAW data and coarser k-meshes, the spin–orbit part in its multicollinear form, which we trust less, differed from the projected form's by a median of 21%, and had the other sign for 6."}, "notes": ["With 4d and 5d ions we have set three insulators against measurements, whose sizes are uncertain by a factor of two or three. For SrRu₂O₆ and NaOsO₃ r²SCAN gave the measured easy axis, but a smaller size, by up to about five times, or fifteen with canting left out. For (NH₄)₂ReF₆, with rubidium standing in for its ammonium, it gave about twice the size that a powder's susceptibility suggests, and the other sign.", "The anisotropy is for 0 K, and includes the dipolar energy. We haven't tested the orbital moments against measurements.", "An element's sites are numbered as they come in the structure.", "The remaining notes are on the crystal's structure and ground state.", "r²SCAN can choose the wrong magnetic order, or give one to a crystal that really has none."], "caution": "The crystal's structure or ground state is in some doubt; see the notes after the results.", "structure": {"cell": {"a": 9.603, "c": 13.412}, "sites": [["Sr", "18e", 0.332, 0, 0.25], ["Rh", "12c", 0, 0, 0.1468], ["O", "18e", 0.8442, 0, 0.25], ["O", "36f", 0.0011, 0.1695, 0.4167]], "relaxed_in": "r²SCAN", "starting_structure": "a calculated one from the Alexandria database"}, "values": {"anisotropy_constant_MJ_per_m3": 1.45, "anisotropy_energy_meV_per_magnetic_atom": 0.81, "easy_axis": "c", "direction_is_clear_of_the_known_error": null, "orbital_moments_μB": {"spins along c": {"Rh": 0.001, "O2": 0.01}, "spins along a": {"Rh": 0.01, "O2": 0.007}}}, "ground_state": {"method": "r²SCAN", "program": "dft", "energy_above_hull_meV_per_atom": 17, "magnetic_order": "antiferromagnetic"}, "notes_on_the_results": {"notes": ["In the calculated order, spins are opposed in all of the Rh–Rh pairs at 2.77 Å and in all at 3.94 Å. The real crystal's pattern can be another.", "These values may be far off, even in sign, since it is an insulator whose Rh has a d orbital of the minority spin that is 61% full.", "Spin–orbit coupling is added to the collinear state by second variation. In r²SCAN the spin moments within atomic spheres are Rh ±1.02, O2 ±0.34 μB. The magnetic atoms are taken to be those of Rh. Without spin–orbit coupling, and on a rough k-mesh, the gap is about 1.0 eV.", "The easy axis comes out as c. Spins at right angles to it, along a, cost 0.81 meV per magnetic atom more, so K = 1.45 MJ/m³.", "In meV per magnetic atom, the energy along a less that along c is made of +0.82 from spin–orbit coupling in second variation and −0.02 from the dipolar fields between the atoms (without a sample's shape). Half the change in each element's spin–orbit energy is Sr +0.02, Rh +0.72, O +0.06. That splits what two elements cause together equally between them, and would add up to the first part if second order were exact.", "Orbital moments are means over a site's atoms, projected on orthogonalised (Löwdin) atomic orbitals, in second variation, and positive where parallel to the atom's spin.", "The dipolar part is summed over the spin density of the run without spin–orbit coupling. It leaves out each atom's field on itself, taking an atom to be all the points that lie nearest to it.", "In its projected form, r²SCAN sees the spin density only along the direction that is being tested, so a tilt of the spins away from that direction has no exchange field. Symmetry lets the spins cant when they lie along some of these directions. The projected form leaves out the energy of that canting, which can exceed the whole anisotropy, and reverse its sign. Second variation in the multicollinear form, which includes canting but can also give an ion a false anisotropy, above all one of spin ½, would make the whole energy along a less that along c +0.86 meV per magnetic atom, in place of +0.81.", "The finest k-mesh has 400 points, with a smearing of 0.05 eV. The directions are compared by their free energies at that smearing. The PAW data and the cutoff, of 594 eV, are the defaults of the DFT code.", "The remaining notes are on the crystal's structure and ground state.", "Without a U, the gap in r²SCAN of a compound with moments on an open d shell can be several times too narrow.", "The ground state leaves out spin–orbit coupling, which is strong on Rh, and can change or remove the moments, and with them the order and any gap."]}, "run_times": {"this_property": ["r²SCAN single point (28 atoms, 50 k-points, spin-polarised): 23 s on 4 vCPUs (Intel Xeon).", "NumPy and SciPy, dipolar sum over the spin density: 18 s on 4 vCPUs (Intel Xeon).", "r²SCAN single point with force-theorem magnetic anisotropy, continued from the converged state, 3 runs (28 atoms, 50 k-points, spin-polarised): from 72 s to 4.8 min (400-point k-mesh for the non-self-consistent bands) on 4 vCPUs (Intel Xeon), summing to 11 min.", "Together these used 45 vCPU-minutes."]}}